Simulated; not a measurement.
{"title": "On bare rutile SnO₂(110), SF₄ hands one F to one Sn atom, while the rest of it bonds to an O atom", "sort": "barrier of a ligand's transfer to an oxide", "process": "A model of a step in thermal atomic layer etching. Materials and reagents are varied systematically, so this pair needn't be a known or workable etch.", "equation": "O* + SF₄ → O–SF₃* + F*", "notation": "A star marks what is bound to the surface. Each gas is the one written molecule, though some would condense or form dimers, as those of Al and Ga do strongly.", "surface": "bare rutile SnO₂(110). The reacting atom is one of the top Sn atoms, chosen for its low coordination. It starts with 5 O as neighbours. Only paths that hand the ligand to that atom were searched.", "series": [{"series": "On oxides, SF₄ hands one F to a metal atom, while the rest of it bonds to an O atom", "what_changes": "the surface", "here": "bare rutile SnO₂(110)"}, {"series": "On the (110) face of a rutile dioxide, SF₄ hands one F to a metal atom, while the rest of it bonds to an O atom", "what_changes": "the compound", "here": "SnO₂"}, {"series": "On bare rutile SnO₂(110), a reagent hands one F to one Sn atom, while the rest of it bonds to an O atom", "what_changes": "the reagent", "here": "SF₄"}, {"series": "On bare rutile SnO₂(110), MF₄ hands one F to one Sn atom, while the rest of it bonds to an O atom", "what_changes": "the central atom M", "here": "S"}], "method": {"slab": "The slab was cut from the bulk crystal, with 4 trilayers, of which the lowest 2 are held. Its back is bare and relaxed. For this record DFT relaxed all but the 72 held atoms of the slab's 144 (Sn₄₈O₉₆), in a periodic cell of 11.71 by 11.71 Å at 70° (1.29 nm²) that is 30 Å high.", "dft": "Plane-wave PAW DFT in our DFT code, with a cutoff of 570 eV (around which the plane waves fade out), the Γ point alone, Gaussian smearing of 0.02 eV and a dipole correction. Each gas is one molecule in a box, at the same cutoff. Structures were converged on r²SCAN+rVV10's own forces, to 0.03 eV/Å unless a doubt says otherwise, by our optimiser, in which a learned potential only chooses the next point. Each energy is then a single point with a search for lower electronic states, magnetic ones included. The values in HSE06-D3(BJ), rev-vdW-DF2, RPBE and ωB97M-V are such single points on r²SCAN+rVV10's structures, and not those methods' own minima or saddles. RPBE has no dispersion term, so can put a state that dispersion binds, as it does a large adsorbed molecule, far too high. VASP 6.6.1 repeated r²SCAN+rVV10's single points, with its own PAW datasets and a cutoff of 600 eV.", "search": "Paths were searched with the potential PET-MAD (PET-MAD-S 1.6, learned from r²SCAN without spin), with D3(BJ) added. From 32 choices of reacting atoms it relaxed 195 poses with the bonds half made, tried to climb from 19 of them to saddles, and drove the bonds from 20 other starts, and found 11 paths, repeats included. The choices were of these sorts: S goes to a bridging O that isn't bonded to that Sn atom; S goes to a bridging O of the same Sn atom. One of the lowest paths was then tried in DFT. A lower path, or another reaction altogether, may exist. Any barrier between the gas and the path's start wasn't searched for in DFT.", "zero_point_terms": "They are harmonic, from the vibrations of 14 atoms at and around the reacting bonds, with all the others held."}, "known_errors": ["This sort of step hasn't been checked against measurements on surfaces.", "A search with twice the effort and another seed led DFT to a highest saddle or a product over 0.1 eV lower in 8 of 28 repeated cases (by up to 1.19 eV), and to another sort of outcome in 3. On bare oxides alone, it found a lower one in 4 of 7. A finer k-mesh changed 14 cases' energies by 0.003 eV on average (0.4% of their mean size), and by at most 0.01.", "Molecules and crystals passed our check of the changes between like cases, against measured or tabulated enthalpies, which include the vibrations that these energies lack. r²SCAN+rVV10's mean errors, with their shares of the enthalpies' mean size, were 0.17 eV (5%) for 19 sublimations of halides, 0.10 eV (9%) for 13 gaseous dimers and adducts, 0.31 eV (33%) for 9 gas reactions that each exchange two to four F for Cl (half of it from InF₃ alone) and 0.33 eV (35%) for 4 reactions that form gaseous acetylacetonates. In the first two groups its values mostly lie above the enthalpies. On r²SCAN+rVV10's structures the four shares were 4, 8, 50 and 52% in HSE06-D3(BJ); 11, 10, 39 and 46% in rev-vdW-DF2; 43, 42, 41 and 53% in RPBE; 4, 5, 35 and 24% in ωB97M-V.", "Energies are electronic ones, extrapolated to no smearing, with no zero-point, thermal or entropy terms and no spin–orbit coupling. They hold for this slab and coverage, and the slab's size wasn't varied for this case.", "Products in which the halogen has also taken the site of one of the surface's O weren't sought, so the series leave out the few that turned up. "], "doubts": ["Binding on this face changes with the number of layers. On the bare slab, split water is bound about 0.1 eV (6%) more weakly than with five or six."], "reacting_bonds": {"site_and_mechanism": "S goes to a bridging O that isn't bonded to that Sn atom", "bonds_to_form": ["F146–Sn116", "S145–O140"], "bonds_to_break": ["S145–F146"]}, "outcome": "No barrier was found along this path. DFT followed it downhill to the reacted state. It starts 0.34 eV below the reactants apart, with the gas's nearest atom 3.3 Å from one of the surface's.", "values": [{"quantity": "barrier from the path's start to its end", "definition": "No saddle was found, in r²SCAN+rVV10. The other methods didn't test that.", "eV": {"r²SCAN+rVV10": 0.0}}, {"quantity": "reaction energy", "definition": "The energy of the path's end less that of the reactants apart. It's negative where the step releases energy. The product is the minimum in which this path ends, and may not be the lowest.", "eV": {"r²SCAN+rVV10": -2.1, "HSE06-D3(BJ)": -1.98, "rev-vdW-DF2": -1.71, "RPBE": -0.91, "ωB97M-V": -2.11, "r²SCAN+rVV10 in VASP": -2.1}, "agreement": "The slab's 4 methods with dispersion agree on the sign, and span 0.40 eV, or 19% of r²SCAN+rVV10's value. RPBE, without dispersion, has the same sign as r²SCAN+rVV10.", "zero_point_term_to_add_eV": {"r²SCAN+rVV10": 0.03}}], "states": {"about": "All of these are r²SCAN+rVV10's, unless a key names another method. An atom's number is its place in the cell, and a bonded neighbour is any atom within about 1.3 times the sum of the covalent radii, which at a saddle can be a mere contact. Energies count from the surface before the step, with any arriving gas far away. A slab's gap and edges are those of the whole thin slab at its k-points, surface states and underside included, so they aren't the material's own. Where a molecule has no bound empty level, its LUMO is a state of its box. The dipole is the whole cell's, and is positive where its positive end is on top.", "in_order": [{"state": "the surface before the step", "is": "a minimum", "bonded_neighbours_Å": {"Sn116": "O104 1.98, O127 2.05, O128 2.05, O134 2.05, O133 2.05", "O140": "Sn121 1.98, Sn122 1.98"}, "bader_charges_e": {"Sn116": 2.53, "O140": -1.22}, "gap_eV": {"r²SCAN+rVV10": 1.44, "HSE06-D3(BJ)": 2.43}, "band_edges_from_the_vacuum_eV": {"r²SCAN+rVV10": {"highest_filled": -7.84, "lowest_empty": -6.4}, "HSE06-D3(BJ)": {"highest_filled": -8.65, "lowest_empty": -6.22}}, "dipole_e_Å": -0.02}, {"state": "the arriving gas", "is": "a molecule of SF₄", "lengths_Å": {"S145–F146": 1.66}, "bonded_neighbours_Å": {"S145": "F148 1.56, F149 1.56, F147 1.66, F146 1.66", "F146": "S145 1.66"}, "bader_charges_e": {"S145": 2.69, "F146": -0.66}, "homo_lumo_gap_eV": {"r²SCAN+rVV10": 5.68, "HSE06-D3(BJ)": 7.03}}, {"state": "the path's start", "is": "no minimum, but the point from which DFT's free relaxation began, as the potential's search placed it", "energy_eV": -0.34, "lengths_Å": {"F146–Sn116": 3.75, "S145–O140": 3.39, "S145–F146": 1.7}}, {"state": "the path's end", "is": "a minimum", "energy_eV": -2.1, "lengths_Å": {"F146–Sn116": 1.95, "S145–O140": 1.86, "S145–F146": 2.57}, "bonded_neighbours_Å": {"Sn116": "F146 1.95, O127 2.07, O128 2.07, O104 2.08, O134 2.09, O133 2.09", "O140": "S145 1.86, Sn121 2.09, Sn122 2.10", "S145": "F148 1.55, F147 1.57, F149 1.63, O140 1.86", "F146": "Sn116 1.95"}, "bader_charges_e": {"Sn116": 2.65, "O140": -1.18, "S145": 2.61, "F146": -0.73, "sum over the atoms from the gas": -0.16}, "gap_eV": {"r²SCAN+rVV10": 1.47, "HSE06-D3(BJ)": 2.47}, "dipole_e_Å": -0.01}]}, "structures": {"about": "Positions in Å of the reacting groups and the atoms that hold them, with the vacuum along +z. The minima and saddles are r²SCAN+rVV10's. The slab is periodic in its plane, so two bonded atoms may be printed a cell apart.", "the path's start": "O104 12.41 4.58 15.34; Sn116 12.41 4.58 17.34; Sn121 13.02 0.92 17.73; Sn122 15.64 2.75 17.73; O127 10.38 4.68 17.61; O128 13.00 6.52 17.61; O133 11.81 2.64 17.61; O134 14.43 4.47 17.60; O140 14.33 1.83 18.90; S145 13.48 2.74 22.06; F146 12.98 3.97 20.99; F147 14.03 1.71 23.23; F148 14.87 3.42 22.07; F149 12.75 3.54 23.19", "the path's end": "O104 12.40 4.59 15.41; Sn116 12.41 4.58 17.49; Sn121 12.96 0.88 17.57; Sn122 15.69 2.79 17.62; O127 10.34 4.66 17.54; O128 13.04 6.55 17.55; O133 11.80 2.58 17.44; O134 14.49 4.46 17.47; O140 14.26 1.88 18.87; S145 13.54 2.30 20.53; F146 12.50 4.39 19.44; F147 14.33 1.08 21.11; F148 14.67 3.37 20.63; F149 13.07 2.70 22.04"}, "run_times": ["search for a molecule's low forms with the learned potential OrbMol-v2 (5 atoms): 15 s on 8 vCPUs (AMD EPYC).", "search for the step's paths with the learned potential PET-MAD and D3(BJ) (149 atoms): 5,289 s on 16 vCPUs (AMD EPYC).", "r²SCAN+rVV10 relaxation in our DFT code, with the learned potential PET-MAD choosing the steps, 7 runs (144 to 149 atoms): 55 to 416 s each on 16 vCPUs (AMD EPYC, Intel Xeon).", "r²SCAN+rVV10 single point in our DFT code, with a search for lower electronic states, 9 runs (144 to 149 atoms): 101 to 225 s each on 16 vCPUs (AMD EPYC, AMD EPYC 9755, Intel Xeon).", "r²SCAN+rVV10 relaxation of a molecule in our DFT code, with the learned potential PET-MAD choosing the steps (5 atoms): 18 s on 8 vCPUs (AMD EPYC).", "r²SCAN+rVV10 single point of a molecule in our DFT code, with a search for lower electronic states (5 atoms): 20 s on 8 vCPUs (AMD EPYC).", "r²SCAN+rVV10 search for saddles and their ends in our DFT code, with the learned potential PET-MAD choosing the steps (149 atoms): 308 s on 16 vCPUs (Intel Xeon).", "search for the lowest product with the learned potential PET-MAD and D3(BJ) (149 atoms): 672 s on 16 vCPUs (AMD EPYC).", "rev-vdW-DF2 single point of a molecule in our DFT code, with a search for lower electronic states (5 atoms): 12 s on 8 vCPUs (AMD EPYC).", "RPBE single point of a molecule in our DFT code, with a search for lower electronic states (5 atoms): 6 s on 8 vCPUs (AMD EPYC).", "HSE06-D3(BJ) single point of a molecule in our DFT code, with a search for lower electronic states (5 atoms): 25 s on 8 vCPUs (AMD EPYC).", "ωB97M-V single point of a molecule in our DFT code, with a search for lower electronic states (5 atoms): 76 s on 8 vCPUs (AMD EPYC).", "rev-vdW-DF2 single point in our DFT code, with a search for lower electronic states, 2 runs (144 to 149 atoms): 68 to 93 s each on 16 vCPUs (AMD EPYC).", "RPBE single point in our DFT code, with a search for lower electronic states, 2 runs (144 to 149 atoms): 58 to 93 s each on 16 vCPUs (AMD EPYC).", "HSE06-D3(BJ) single point in our DFT code, with a search for lower electronic states, 2 runs (144 to 149 atoms): 16 to 17 s each on one H100.", "ωB97M-V single point in our DFT code, with a search for lower electronic states, 2 runs (144 to 149 atoms): 32 to 44 s each on one H100.", "r²SCAN+rVV10 force constants by finite differences in our DFT code, 2 runs (144 to 149 atoms): 1,488 to 1,665 s each on 16 vCPUs (Intel Xeon).", "r²SCAN+rVV10 force constants by finite differences in our DFT code (5 atoms): 120 s on 8 vCPUs (AMD EPYC)."]}